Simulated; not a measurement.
{"step": "cyclo[CCCHCHCHCH]* + O* → cyclo[CCCCHCHCH]* + OH*", "face": "Ir(111)", "about": "Part of a network of reactions for the thermal atomic layer deposition of Ir on itself. The slab was cut from the crystal at rev-vdW-DF2's lattice (a = 3.859 Å), and is 11.1 Å thick, with its lowest 67% of atoms held. In rev-vdW-DF2's tests of this slab with Cl, CO and an adatom, a finer k-mesh than the energies' moved an energy of adsorption by up to 0.02 eV (1.0%), a wider cell (where the site was the same) by 0.05 eV (2.3%), and more held layers by 0.06 eV (2.9%), where the percentages are of those energies' mean size.", "method": "Plane-wave PAW DFT in our DFT code. rev-vdW-DF2 made the structures and vibrations, from starts that learned potentials proposed, and r²SCAN+rVV10, optB88-vdW and RPBE are single points on those structures. optB88-vdW is close kin to rev-vdW-DF2, so their agreement shows little, and RPBE has no dispersion, so it binds large fragments too weakly. A star marks what is adsorbed. Each fragment is alone in its cell on a clean face, where a film that grows is crowded and rough. Energies are electronic, with no zero-point energy unless they say so. The slab is Ir96, with its lowest 64 atoms held, in a cell of 1.03 nm² by 30 Å, with a dipole correction. Its k-mesh is 2×2 shifted for structures and 3×3 shifted for energies, which are extrapolated from a Gaussian smearing of 0.2 eV. Each energy had a search for lower electronic states. rev-vdW-DF2's also tested for a magnet, and the other methods have spin only where it found one. Wavenumbers are with the slab held still, so by the reduced mass the stretch of a bond to one of its atoms is too low, by up to about half where that atom is much the lighter. Reactants and products are each at their lowest found, and apart, from runs that aren't among those timed here. Atoms count as bonded within 1.22 times the sum of their covalent radii plus 0.1 Å, and hollows of different stacking aren't told apart.", "search": "The learned potential PET-MAD began 18 scans and 40 guesses with the bonds half made, and refined the lowest, which it also tried at 24 other places. Another learned potential climbed from 32 copies of the lowest tops. DFT tried 3 of the lowest paths, and a lower one may exist. Moves between sites and conformers are taken to be faster than the step. One calculator jumped between all these structures, which is the likely cause of any warning on its trajectory's energy.", "known_errors": ["Against 15 barriers of small molecules on Ru, Rh, Ir and NiAl, derived from measurements (three are those of functionals that match molecular beams, one of them RPBE), the mean absolute error was 0.41 eV (46% of the mean size) in rev-vdW-DF2, 0.50 (55%) in r²SCAN+rVV10, 0.35 (39%) in optB88-vdW and 0.16 (18%) in RPBE. On average rev-vdW-DF2 put the 7 from the gas 0.56 eV (77%) too low, the 5 splittings on the surface 0.29 eV (31%) too low and the 3 recombinations 0.28 eV (22%) too high. In rev-vdW-DF2, 29 differences between them of over 0.2 eV (0.87 on average) were 58% off, and 86% had the right sign. So rev-vdW-DF2 missed our pass mark (0.2 eV and 25%, with differences under 50% off and 85% right in sign). RPBE met it. Trends between faces are barely tested. No measured case had a halogen, a precursor or a large ligand, or was on Mo or a silicide.", "A random 162 steps were searched again on PET-MAD alone, about three times as hard and from another seed. In rev-vdW-DF2 its top was over 0.1 eV lower (about 14% of a typical barrier) in 24, and that much higher in 11. Only 10 of the lower ones were converged saddles that lead to the products, and those were at most 0.5 eV lower.", "As a test of the program alone, VASP made r²SCAN+rVV10 single points on the same structures for 1099 steps of smaller fragments without spin. Its barriers differed from our DFT code's by a mean 0.004 eV (0.6% of their mean size), and by at most 0.03."], "outcome": "The top is a saddle that was converged on DFT's forces, with a negative curvature along its mode. DFT relaxations from its two sides gave the structures before and after it. Those could stop at 0.05 eV/Å, so either may be a shelf and no true minimum.", "top_above_the_reactants_eV": {"rev-vdW-DF2": 1.62, "r²SCAN+rVV10": 1.69, "optB88-vdW": 1.7, "RPBE": 1.84, "range": "0.22 eV, 13% of their mean size (0.08 eV without RPBE)"}, "reaction_energy_eV": {"rev-vdW-DF2": 0.89, "r²SCAN+rVV10": 0.89, "optB88-vdW": 0.93, "RPBE": 1.01, "range": "0.12 eV, 13% of their mean size (0.04 eV without RPBE)", "signs": "agree"}, "rates": {"about": "By transition-state theory, at kT/h over the highest in free energy of the top and the two sides, with no tunnelling, diffusion or count of equivalent paths. Where two fragments meet, a constant is per site, and is to be multiplied by both coverages. The adsorbate's atoms vibrate harmonically on a rigid slab, with imaginary modes and those under 50 cm⁻¹ raised to that, which understates the entropy of what is loosely bound.", "°C": [200, 300, 400], "forward": {"rev-vdW-DF2_zero_point_change_to_the_top_eV": -0.17, "rev-vdW-DF2_prefactor_over_the_top_at_300_°C_per_s": "3.9e+12", "log10_rate_constant_per_s": {"rev-vdW-DF2": [-2.9, -0.2, 1.8], "r²SCAN+rVV10": [-3.6, -0.8, 1.3], "optB88-vdW": [-3.8, -0.9, 1.2], "RPBE": [-5.3, -2.1, 0.1], "range": [2.4, 1.9, 1.7], "range_without_RPBE": [0.9, 0.7, 0.6]}}, "backward": {"rev-vdW-DF2_zero_point_change_to_the_top_eV": -0.14, "rev-vdW-DF2_prefactor_over_the_top_at_300_°C_per_s": "3.7e+12", "log10_rate_constant_per_s": {"rev-vdW-DF2": [6.2, 7.4, 8.2], "r²SCAN+rVV10": [5.5, 6.8, 7.7], "optB88-vdW": [5.8, 7.0, 7.9], "RPBE": [5.2, 6.5, 7.4], "range": [1.0, 0.9, 0.8], "range_without_RPBE": [0.7, 0.6, 0.5]}}}, "in_rev-vdW-DF2": {"apart": {"cyclo[CCCHCHCHCH]*": "C to 2 Ir (×2)", "O*": "O to 3 Ir", "cyclo[CCCCHCHCH]*": "C to 2 Ir; C to 1 Ir (×2)", "OH*": "O to 2 Ir"}, "along_the_path": {"before": {"eV_against_the_top_on_the_structures_mesh": -1.63, "parting_C3–H4_Å": 1.09, "forming_H4–O11_Å": 2.35, "bonded": "C to 2 Ir (×2); O to 3 Ir"}, "top": {"eV_against_the_top_on_the_structures_mesh": 0.0, "parting_C3–H4_Å": 1.42, "forming_H4–O11_Å": 1.27, "bonded": "C to 2 Ir (×2); C to 1 Ir; O to 2 Ir"}, "after": {"eV_against_the_top_on_the_structures_mesh": -0.66, "parting_C3–H4_Å": 2.57, "forming_H4–O11_Å": 0.98, "bonded": "C to 1 Ir; C to 2 Ir (×2); O to 2 Ir"}}, "at_the_top": {"bonds_to_the_slab_Å": {"C1–Ir(s)": [2.13, 2.22], "C2–Ir(s)": [1.97, 2.33], "C3–Ir(s)": [2.23], "O11–Ir(s)": [2.04, 2.12]}, "own_bonds_Å": {"C1–C2": 1.44, "C2–C3": 1.43, "C3–C5": 1.41, "C5–C7": 1.41, "C1–C9": 1.43, "C7–C9": 1.4}, "bader_charge_e": -0.95, "bader_charges_e": {"C1": -0.2, "C2": -0.22, "C3": -0.25, "C5": 0.01, "C7": -0.01, "C9": 0.0, "O11": -0.85}, "work_function_eV": {"clean": 5.75, "with_it": 5.02}, "d_band_centre_of_the_bonded_atoms_when_clean_eV": -2.13, "largest_move_of_a_slab_atom_Å": 0.25, "wavenumbers_cm-1": "1534i 82 117 190 241 255 281 326 357 427 455 502 616 647 674 736 879 929 951 989 1023 1073 1137 1162 1234 1267 1334 1363 1440 1463 3068 3078 3089", "structure_Å": "C1 0.00 0.00 1.78; C2 1.41 -0.03 1.53; C3 2.40 0.82 2.13; H4 3.77 0.48 2.00; C5 1.93 1.57 3.22; H6 2.60 2.27 3.74; C7 0.60 1.45 3.66; H8 0.28 2.02 4.53; C9 -0.38 0.74 2.95; H10 -1.42 0.78 3.26; O11 4.91 0.06 1.65; Ir(s) 0.25 1.29 0.00; Ir(s) -0.98 -1.09 0.24; Ir(s) 1.78 -1.19 -0.01; Ir(s) 2.99 1.35 0.05; Ir(s) 4.51 -1.15 0.06; Ir(s) 5.77 1.23 0.10"}}, "run_times": ["a search for a fragment's poses with the learned potential PET-MAD (106 atoms): 422 s on 16 vCPUs (AMD EPYC).", "a search for a step's saddles with the learned potential PET-MAD (107 atoms): 976 s on 16 vCPUs (AMD EPYC).", "rev-vdW-DF2 search for a saddle and its ends in our DFT code, with the learned potential PET-MAD choosing the steps (107 atoms): 1,773 s on 16 vCPUs (AMD EPYC).", "rev-vdW-DF2 relaxation of a slab in our DFT code (96 atoms): 58 s on 16 vCPUs (AMD EPYC).", "rev-vdW-DF2 single point on a slab in our DFT code, with a search for lower electronic states, 3 runs (96 to 107 atoms): 37 to 672 s each on 16 vCPUs (AMD EPYC).", "r²SCAN+rVV10 single point on a slab in our DFT code, with a search for lower electronic states, 2 runs (96 to 107 atoms): 276 to 304 s each on 16 vCPUs (AMD EPYC).", "optB88-vdW single point on a slab in our DFT code, with a search for lower electronic states, 2 runs (96 to 107 atoms): 70 to 113 s each on 16 vCPUs (AMD EPYC).", "RPBE single point on a slab in our DFT code, with a search for lower electronic states, 2 runs (96 to 107 atoms): 52 to 71 s each on 16 vCPUs (AMD EPYC).", "searches for saddles and their ends with a learned potential, and not DFT (107 atoms): 17 s on one shared H100.", "rev-vdW-DF2 force constants of an adsorbate by finite differences in our DFT code, 2 runs (107 atoms): 922 to 966 s each on 16 vCPUs (AMD EPYC)."]}